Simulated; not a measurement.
{"formula": "Ca3NbO6", "space_group": "P2_1/c", "property": "Raman spectrum", "method": {"name": "harmonic modes at Γ, from force constants by displacements in r²SCAN", "program": "The DFT code, with our own scripts for the modes and their symmetries", "known_error": "In our tests on 8 metals, half of 23 measured Raman lines were met within 2.1%, but three were 13 to 15% off; none of those crystals had an imaginary mode at Γ."}, "notes": ["Only a few kinds of bond are examined in naming a mode's motion, so it may also stretch others.", "The lines' areas aren't calculated.", "Scattering by magnons is left out.", "The k-points can move a metal's low modes far: in our tests a denser mesh raised one by half in one metal, and made a large imaginary one real in another.", "The remaining notes are on the crystal's structure and ground state.", "r²SCAN can give a metal moments that are too large, or that the real one lacks, and can choose the wrong order."], "caution": "Some of these results are doubtful; see the notes after them.", "values": {"lines_allowed_by_symmetry": 24, "strongest_line_cm-1": null, "strongest_line_percent_of_area": null, "strongest_line_efficiency_1e-9_per_cm_per_sr": null, "total_efficiency_1e-9_per_cm_per_sr": null, "lines": [{"frequency_cm-1": 105, "symmetry": "Ag", "kinetic_energy_and_motion": "Ca 54%, O 46%"}, {"frequency_cm-1": 126, "symmetry": "Bg", "kinetic_energy_and_motion": "Ca 52%, O 48%"}, {"frequency_cm-1": 160, "symmetry": "Ag", "kinetic_energy_and_motion": "O 62%, Ca 38%; turns NbO₆ groups"}, {"frequency_cm-1": 170, "symmetry": "Bg", "kinetic_energy_and_motion": "Ca 55%, O 45%"}, {"frequency_cm-1": 192, "symmetry": "Bg", "kinetic_energy_and_motion": "O 68%, Ca 32%; turns NbO₆ groups"}, {"frequency_cm-1": 194, "symmetry": "Ag", "kinetic_energy_and_motion": "Ca 84%, O 16%"}, {"frequency_cm-1": 222, "symmetry": "Bg", "kinetic_energy_and_motion": "O 61%, Ca 39%; turns NbO₆ groups"}, {"frequency_cm-1": 231, "symmetry": "Bg", "kinetic_energy_and_motion": "Ca 87%"}, {"frequency_cm-1": 238, "symmetry": "Ag", "kinetic_energy_and_motion": "O 63%, Ca 37%; turns NbO₆ groups"}, {"frequency_cm-1": 253, "symmetry": "Ag", "kinetic_energy_and_motion": "Ca 62%, O 38%"}, {"frequency_cm-1": 282, "symmetry": "Bg", "kinetic_energy_and_motion": "O 77%, Ca 23%; turns NbO₆ groups"}, {"frequency_cm-1": 287, "symmetry": "Ag", "kinetic_energy_and_motion": "O 84%, Ca 16%"}, {"frequency_cm-1": 344, "symmetry": "Ag", "kinetic_energy_and_motion": "O 94%; bends NbO₆ groups"}, {"frequency_cm-1": 364, "symmetry": "Bg", "kinetic_energy_and_motion": "O 94%; bends NbO₆ groups"}, {"frequency_cm-1": 404, "symmetry": "Ag", "kinetic_energy_and_motion": "O 99%; bends NbO₆ groups"}, {"frequency_cm-1": 421, "symmetry": "Bg", "kinetic_energy_and_motion": "O 96%; bends NbO₆ groups"}, {"frequency_cm-1": 426, "symmetry": "Ag", "kinetic_energy_and_motion": "O 100%; bends NbO₆ groups"}, {"frequency_cm-1": 452, "symmetry": "Bg", "kinetic_energy_and_motion": "O 100%; bends NbO₆ groups"}, {"frequency_cm-1": 490, "symmetry": "Ag", "kinetic_energy_and_motion": "O 99%; stretches Nb–O antisymmetrically"}, {"frequency_cm-1": 495, "symmetry": "Bg", "kinetic_energy_and_motion": "O 99%; stretches Nb–O antisymmetrically"}, {"frequency_cm-1": 526, "symmetry": "Ag", "kinetic_energy_and_motion": "O 100%; stretches Nb–O antisymmetrically"}, {"frequency_cm-1": 559, "symmetry": "Bg", "kinetic_energy_and_motion": "O 99%; stretches Nb–O antisymmetrically"}, {"frequency_cm-1": 696, "symmetry": "Bg", "kinetic_energy_and_motion": "O 100%; stretches Nb–O symmetrically"}, {"frequency_cm-1": 724, "symmetry": "Ag", "kinetic_energy_and_motion": "O 100%; stretches Nb–O symmetrically"}], "optical_modes_by_where_symmetry_allows_them": {"Raman": "12Ag + 12Bg", "infrared": "17Au + 16Bu"}}, "structure": {"cell": {"a": 5.61, "b": 5.891, "c": 9.712, "beta": 124.28}, "sites": [["Ca", "2a", 0, 0, 0], ["Ca", "4e", 0.2161, 0.0605, 0.7385], ["Nb", "2d", 0.5, 0, 0.5], ["O", "4e", 0.1607, 0.1816, 0.4445], ["O", "4e", 0.2451, 0.7241, 0.4197], ["O", "4e", 0.4016, 0.0616, 0.2724]], "relaxed_in": "r²SCAN", "starting_structure": "a calculated one from the Materials Project"}, "ground_state": {"method": "r²SCAN", "program": "dft", "energy_above_hull_meV_per_atom": 104, "magnetic_order": "ferromagnetic", "kind_of_order_is_decided_in_this_method": false}, "notes_on_the_results": {"notes": ["In r²SCAN the crystal has no gap, so any laser would be in resonance.", "Unless it comes from the unevenness of this run's forces, an imaginary frequency means that in r²SCAN the crystal would distort along that vibration. Moving the atoms along the vibration at 318i cm⁻¹ would lower the space group to P2_1.", "The forces are far from proportional to the displacements, so these frequencies are rough.", "An imaginary mode, Au at 318i cm⁻¹, isn't Raman-active, and so isn't among the lines.", "Its harmonic spectrum, by frozen waves, has a mode of 286i cm⁻¹ at Γ, so the crystal may distort at 0 K, and all of this is for the undistorted structure. r²SCAN can invent an imaginary mode in a magnetic metal: in our test it gave a stable ferromagnet (hcp Co) a large one, in two programs.", "The remaining notes are on the crystal's structure and ground state.", "The magnetic order is undecided, since the lowest states are too close to rank with confidence.", "The crystal's carriers and moments are those of holes in its anions' p bands. A functional without exact exchange spreads such holes too far, and so can a hybrid on the same symmetric structure. A real crystal would probably trap them, on single anions or in bonds between two, and not be a magnetic metal."]}, "run_times": {"this_property": ["r²SCAN finite-difference Γ-point phonons with their ground state (20 atoms, 350 k-points, spin-polarised): 4.2 h on 16 vCPUs (Intel Xeon)."]}}